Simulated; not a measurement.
{"formula": "Au2ZrAl", "space_group": "Fm-3m", "property": "phonon-limited electrical resistivity", "method": {"name": "An attempt at harmonic phonons and their coupling to the electrons by linear response in PBEsol, with spin–orbit coupling", "program": "dft", "known_error": "In our tests on 16 heavy metals it gave 0.6 to 1.3 times the measured resistivities, and typically 0.85 times."}, "notes": ["The second relaxation has no spin–orbit coupling.", "It's in PBEsol since we don't run r²SCAN's linear response with spin–orbit coupling."], "values": {"resistivity_300K_microohm_cm": null}, "structure": {"cell": {"a": 6.61}, "sites": [["Au", "8c", 0.25, 0.25, 0.25], ["Zr", "4a", 0, 0, 0], ["Al", "4b", 0.5, 0.5, 0.5]], "relaxed_in": "r²SCAN", "starting_structure": "a calculated one from the Materials Cloud three-dimensional crystals database, as copied in the data set Massive Atomic Diversity"}, "ground_state": {"method": "r²SCAN", "program": "dft", "energy_above_hull_meV_per_atom": 39, "magnetic_order": "none"}, "notes_on_the_results": {"notes": ["No value is given. In PBEsol it has an imaginary harmonic phonon, of 3.0i meV at q = (1, 0, 0) in the reciprocal axes of the cell that is given. The crystal may distort, or be held by its atoms' own motion, or the functional may be wrong. A mode this small can also come from too few k-points. Over the two modes of that frequency, Au has 73% of the atoms' mean square displacement and Zr 23%. Of the mean square motion between Au and its nearest neighbours (Al and Zr), 5% is along the bonds and the rest across them. There were 2 runs, in which the phonons' mesh, the k-points and the Fermi surface's mesh stood for supercells of the following widths. At 14, 42 and 102 Å, some phonons came out imaginary between the calculated wavevectors. At 19, 37 and 111 Å, a calculated phonon was imaginary, at 3.0i meV. For the linear response, the crystal was first relaxed again in PBEsol, where its volume is 1.8% smaller."]}, "run_times": {"this_property": ["PBEsol single point (4 atoms, 5×5×5 k-mesh): 4 s on 4 vCPUs (Intel Xeon).", "PBEsol relaxation, 2 runs (4 atoms): 17 s (8×8×8 k-mesh, 5 steps) and 17 s (14×14×14 k-mesh, 4 steps) on 4 vCPUs (Intel Xeon).", "PBEsol+SOC DFPT electron–phonon coupling with its ground state, Boltzmann resistivity and Eliashberg equations, completed despite an imaginary phonon (4 atoms, 9×9×9 k-mesh, 3×3×3 q-mesh, 22×22×22 fine k- and q-mesh): 39 min on 60 vCPUs (Intel Xeon).", "PBEsol+SOC DFPT electron–phonon coupling with its ground state, Boltzmann resistivity and Eliashberg equations, stopped early after an imaginary phonon (4 atoms, 8×8×8 k-mesh, 4×4×4 q-mesh): 4.3 min on 60 vCPUs (Intel Xeon).", "Together these used 44 vCPU-hours."]}}